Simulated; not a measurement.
{"material": "amorphous Ge₁₉Te₄₇Se₃₄", "nominal_atomic_percent": {"Ge": 19.0, "Se": 34.0, "Te": 47.0}, "how_its_cells_were_made": "A learned potential (a NEP) cooled 6 melts of about 100 atoms (starting temperature 1200 K) at 0.7 K/ps, under 0.3 GPa, and another, PET-MAD, annealed them. VASP, in r²SCAN+rVV10 without spin, then relaxed each glass's atoms and volume at 0 K. The melts were cooled under a load, which was chosen to bring six trial glasses near their measured densities. So fast a quench leaves more disorder than a real glass has, and the composition may really crystallise or unmix.", "cells": 6, "density": {"method": "The volume that VASP's r²SCAN+rVV10 gave after the learned potential's quench.", "known_error": "It was about 4% under the measured density in 32 chalcogenide glasses and films.", "g_per_cm3": 5.02}, "thermal_conductivity": {"method": "Calculated by the harmonic theory of Allen and Feldman, in r²SCAN+rVV10 without spin, by our plane-wave PAW DFT code. That relaxed each cell's atoms again at its volume, to 0.003 eV/Å, and found its force constants by perturbation theory, at 300 eV and Γ. They were interpolated to 4×4×4 wavevectors, with the long-ranged forces of the Born charges. Those forces are left out in cells 2, 4 and 6, where the filled and empty levels at that k-point, which may be a defect's, lie within 0.5 eV, and the levels there are smeared by 0.05 eV. A mode's diffusivity sums its couplings to the others by the heat flux, and we gave that sum's delta function a Gaussian's standard deviation of 0.3 to 0.31 meV, which is four spacings of the lower half of the modes. The modes have Bose–Einstein statistics, and the structure is frozen at every temperature. Anharmonicity, the long free paths of sound waves, any electrons' heat and a film's interfaces are left out.", "known_error": "It usually reads low, and it failed its check on changes. For about 35 chalcogenide glasses and films at room temperature, it gave a median of about 0.75 of the measured value, and 0.6 to 1.15 for eight in ten. Most bulk selenides read about 0.7, as did Ge₂Sb₂Te₅, the best-measured film, while one laboratory's films and two Te-rich glasses mostly read high. It followed the changes among bulk Ge–Ga–Se glasses, but among like tellurides it did worse than assuming none. Other temperatures are unchecked, and many such glasses soften or crystallise below 600 K.", "numerical_tests": "In tests on about ten chalcogenide cells, another k-point moved the value at 300 K by up to 4%, and the recommended 500 eV by about 1% at most. Leaving out the Born charges' forces lowered it by 2 to 6%. VASP's force constants, with our own sum, gave 7% more in one cell. Twice the atoms moved GeSe₂'s by −1 ± 3%.", "cautions": ["Some of these results are doubtful; see the notes after them."], "at_300_k_w_per_m_k": 0.131, "its_standard_error_over_the_cells": 0.003, "by_cell_at_300_k_w_per_m_k": {"1": 0.122, "2": 0.136, "3": 0.133, "4": 0.12, "5": 0.139, "6": 0.132}, "thermal_diffusivity_at_300_k_mm2_per_s": 0.109, "by_temperature_w_per_m_k": {"100 K": 0.122, "150 K": 0.127, "200 K": 0.129, "250 K": 0.13, "300 K": 0.131, "400 K": 0.131, "500 K": 0.131, "600 K": 0.131}, "notes_on_the_results": {"cautions": ["In cells 2 and 3, some interpolated modes away from Γ are imaginary, and are left out.", "Cell 3: It had an imaginary mode of 2.4 cm⁻¹ at Γ, and was pushed along that and relaxed again."]}}, "minimum_thermal_conductivity": {"method": "Cahill and Pohl's formula, for comparison, with the speeds of sound from Voigt's averages of VASP's r²SCAN+rVV10 elastic constants. For those a learned potential proposed how the ions follow a strain.", "known_error": "It reads high. For about 35 chalcogenides, the value at 300 K was a median 1.3 times the measured one, and 1.1 to 2.1 for eight in ten. Such cells' Young's moduli average about 14% under the measured ones, so the speeds are probably a little low.", "longitudinal_and_transverse_speeds_km_per_s": [2.21, 1.19], "at_300_k_w_per_m_k": 0.24, "at_high_temperature_w_per_m_k": 0.25}, "thermodynamics": {"method": "Our harmonic sums over the same r²SCAN+rVV10 modes of our DFT code, at constant volume.", "known_error": "They weren't checked against measurements. They leave out anharmonicity, expansion, the glass transition and the configurational entropy.", "heat_capacity_j_per_g_k": {"100 K": 0.188, "150 K": 0.215, "200 K": 0.228, "250 K": 0.234, "300 K": 0.238, "400 K": 0.242, "500 K": 0.244, "600 K": 0.245}, "vibrational_entropy_at_300_k_j_per_k_and_mole_of_atoms": 45.7, "zero_point_energy_mev_per_atom": 22.5}, "vibrations": {"method": "Our sums over the same harmonic r²SCAN+rVV10 modes and Allen–Feldman diffusivities of our DFT code, with the cells pooled. A participation ratio is 1 where all atoms share a mode's energy equally.", "known_error": "They weren't checked against measurements. In four cells of various glasses, VASP's wavenumbers agreed within about 5 cm⁻¹ (root mean square). So small a cell describes the lowest band poorly, and overstates a localised mode's participation ratio.", "columns": ["per cent of the modes", "their mean diffusivity in mm²/s", "per cent of the conductivity at 300 K", "their mean participation ratio at Γ", "per cent of the infrared intensity at Γ, by the Born charges of cells 1, 3 and 5"], "by_wavenumber_per_cm": {"0 to 20": [3.7, 0.413, 14.4, 0.36, 1.0], "20 to 40": [11.4, 0.256, 27.7, 0.43, 4.3], "40 to 60": [13.4, 0.185, 23.4, 0.44, 5.2], "60 to 80": [14.1, 0.133, 17.6, 0.42, 6.1], "80 to 100": [10.7, 0.084, 8.4, 0.36, 6.3], "100 to 120": [6.2, 0.048, 2.7, 0.23, 6.4], "120 to 140": [4.4, 0.033, 1.3, 0.15, 6.2], "140 to 160": [5.2, 0.022, 1.0, 0.12, 6.3], "160 to 180": [6.3, 0.016, 0.9, 0.11, 4.3], "180 to 200": [4.1, 0.012, 0.4, 0.08, 4.6], "200 to 220": [3.5, 0.006, 0.2, 0.06, 5.1], "220 to 240": [4.7, 0.009, 0.3, 0.08, 9.4], "240 to 260": [4.2, 0.018, 0.6, 0.1, 17.1], "260 to 280": [3.1, 0.018, 0.5, 0.1, 7.7], "280 to 300": [3.7, 0.013, 0.4, 0.09, 6.7], "300 to 320": [1.4, 0.01, 0.1, 0.07, 3.1], "320 to 340": [0.1, 0.0, 0.0, 0.05, 0.0]}}, "dielectric_response": {"method": "Perturbation theory in r²SCAN+rVV10 by our DFT code, on one shifted k-point, with the ions' part from the harmonic modes at Γ. One soft mode can dominate that part in a cell, so these are medians over cells 1, 3 and 5.", "known_error": "These weren't checked against measurements, and defect levels in a quenched cell's gap can inflate them. In 99 chalcogenide cells the electronic constant was a median 6% above that of a method in VASP, and the static one 9%. In cells 1, 3 and 5, the program warned that the k-points may be too few for this response.", "electronic_dielectric_constant": 13.2, "static_dielectric_constant": 26.7, "mean_born_charges_e": {"Ge": 2.5, "Se": -1.52, "Te": 0.09}}, "run_times": ["r²SCAN+rVV10 relaxation, perturbation theory with a field and Allen–Feldman sums in our DFT code, 3 runs (100 atoms): 2,618 to 6,436 s each on 16 vCPUs (AMD EPYC).", "r²SCAN+rVV10 relaxation, perturbation theory and Allen–Feldman sums in our DFT code, 3 runs (100 atoms): 2,753 to 2,954 s each on 16 vCPUs (AMD EPYC)."]}